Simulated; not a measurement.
{"formula": "Mg6SeS5", "space_group": "C2/m", "property": "phonon spectrum", "method": {"name": "harmonic phonons by finite displacements in r²SCAN", "program": "The DFT code for the forces and phonopy 4.13 for the interpolation, with our own scripts for the force constants and sums", "known_error": "In our tests of r²SCAN on insulators without moments, the highest optical frequency at Γ, without any longitudinal shift, was typically 1.3% from the measured one (91 crystals) and the entropy at 298 K 1.2% (62), with nine in ten within about 6 and 4%, but one soft polar mode was 30% too low."}, "notes": ["The force constants are from frozen waves at 6 distinct wavevectors, on a superlattice that is at least 12 Å across.", "The LO–TO splitting is from Born charges and ε∞ found by perturbation theory with r²SCAN.", "The optical frequencies at Γ are without the shift of the longitudinal modes.", "The sums over the modes are given whether or not the crystal survives to each temperature, and leave out anharmonicity and thermal expansion.", "An instability between the calculated wavevectors could be missed, as could a weak one to a uniform strain.", "The Debye temperature is that of a Debye spectrum with the same mean frequency, and can lie far from the usual one, which rests on the sound waves.", "The dispersion's lines are in the reciprocal axes of the conventional cell, and run from Γ up to the wave that doubles the primitive cell. A point with * is interpolated, which is least sure for the lowest branches, and can make a real mode imaginary. At ζ = 0 the longitudinal modes have their shift for that direction.", "Wavevectors q are in the reciprocal axes of the conventional cell. After ≡ comes the shortest equivalent one.", "The remaining notes are on the crystal's structure and ground state.", "The gap in r²SCAN is typically 20 to 30% too narrow, by our tests."], "structure": {"cell": {"a": 6.43, "b": 11.138, "c": 6.428, "beta": 109.47}, "sites": [["Mg", "4i", 0.2568, 0, 0.7463], ["Mg", "8j", 0.245, 0.3293, 0.7475], ["Se", "2a", 0, 0, 0], ["S", "2d", 0, 0.5, 0.5], ["S", "4g", 0, 0.3336, 0], ["S", "4h", 0, 0.1667, 0.5]], "relaxed_in": "r²SCAN", "starting_structure": "a calculated one from the Alexandria database"}, "values": {"has_imaginary_modes": false, "highest_frequency_cm-1": 394, "optical_frequencies_at_gamma_cm-1": [135, 144, 147, 169, 169, 174, 176, 178, 179, 182, 193, 198, 204, 205, 214, 214, 228, 230, 233, 235, 250, 257, 262, 264, 265, 266, 271, 276, 277, 284, 288, 301, 362], "highest_longitudinal_frequency_at_gamma_cm-1": 394, "frequencies_at_zone_boundary_cm-1": {"q = (0, 0, 1/2)": [98, 98, 114, 114, 131, 154, 159, 172, 173, 175, 180, 185, 186, 196, 204, 204, 206, 208, 213, 222, 223, 232, 237, 254, 255, 262, 263, 265, 270, 272, 272, 284, 285, 290, 378, 391], "q = (1, 0, 0) ≡ (0, 1, 0)": [105, 107, 118, 122, 123, 128, 153, 158, 163, 174, 178, 179, 185, 188, 190, 192, 200, 202, 209, 212, 228, 236, 238, 250, 251, 256, 259, 263, 266, 274, 287, 288, 303, 350, 360, 376], "q = (1/2, 1/2, 1/2)": [106, 115, 116, 126, 132, 143, 146, 154, 156, 166, 169, 173, 184, 192, 193, 194, 202, 210, 214, 220, 234, 237, 240, 240, 248, 251, 253, 265, 266, 285, 288, 297, 304, 333, 341, 363], "q = (1/2, 1/2, 0)": [107, 112, 122, 126, 131, 152, 157, 166, 167, 171, 181, 181, 194, 197, 198, 204, 207, 212, 213, 229, 230, 233, 241, 245, 252, 257, 259, 261, 266, 278, 278, 290, 290, 303, 345, 365], "q = (1, 0, 1/2) ≡ (0, 1, 1/2)": [116, 116, 126, 137, 140, 143, 153, 154, 158, 160, 169, 187, 193, 197, 208, 216, 221, 221, 222, 231, 232, 233, 236, 241, 244, 247, 256, 261, 266, 267, 290, 301, 302, 317, 319, 326]}, "dispersion_cm-1": {"(ζ, 0, 0)": {"ζ = 0": [0, 0, 0, 136, 145, 147, 169, 169, 174, 178, 179, 179, 182, 193, 198, 204, 208, 213, 214, 229, 230, 235, 251, 257, 262, 264, 265, 266, 271, 274, 277, 284, 288, 301, 362, 393], "ζ = 1/2*": [101, 104, 122, 133, 142, 145, 155, 157, 169, 171, 173, 180, 186, 204, 206, 207, 212, 218, 218, 229, 229, 236, 241, 244, 247, 248, 261, 264, 269, 274, 278, 282, 300, 312, 321, 379], "ζ = 1": [105, 107, 118, 122, 123, 128, 153, 158, 163, 174, 178, 179, 185, 188, 190, 192, 200, 202, 209, 212, 228, 236, 238, 250, 251, 256, 259, 263, 266, 274, 287, 288, 303, 350, 360, 376]}, "(0, ζ, 0)": {"ζ = 0": [0, 0, 0, 135, 144, 148, 169, 169, 175, 176, 179, 179, 182, 193, 198, 204, 205, 213, 219, 228, 233, 235, 251, 255, 262, 263, 265, 266, 271, 273, 276, 284, 288, 301, 362, 394], "ζ = 1/2*": [58, 65, 99, 129, 139, 146, 152, 168, 172, 173, 175, 178, 182, 189, 190, 194, 198, 204, 217, 219, 230, 233, 234, 243, 246, 261, 264, 269, 274, 284, 288, 303, 316, 328, 333, 388], "ζ = 1": [105, 107, 118, 122, 123, 128, 153, 158, 163, 174, 178, 179, 185, 188, 190, 192, 200, 202, 209, 212, 228, 236, 238, 250, 251, 256, 259, 263, 266, 274, 287, 288, 303, 350, 360, 376]}, "(0, 0, ζ)": {"ζ = 0": [0, 0, 0, 137, 145, 147, 169, 169, 174, 176, 179, 179, 182, 193, 198, 204, 206, 213, 214, 230, 232, 235, 251, 257, 262, 264, 265, 266, 271, 276, 277, 284, 288, 298, 362, 393], "ζ = 1/4*": [57, 57, 95, 137, 138, 143, 160, 161, 175, 175, 177, 179, 180, 201, 201, 205, 209, 210, 215, 229, 230, 245, 249, 254, 254, 254, 262, 269, 272, 273, 281, 281, 284, 293, 371, 392], "ζ = 1/2": [98, 98, 114, 114, 131, 154, 159, 172, 173, 175, 180, 185, 186, 196, 204, 204, 206, 208, 213, 222, 223, 232, 237, 254, 255, 262, 263, 265, 270, 272, 272, 284, 285, 290, 378, 391]}}, "density_of_states": {"bin_width_cm-1": 20, "percent_of_modes": [0, 0, 0, 1, 2, 4, 6, 8, 11, 10, 10, 10, 12, 9, 7, 3, 2, 2, 2, 1]}, "mean_frequency_cm-1": 216, "mean_frequency_by_element_cm-1": {"Mg": 219, "Se": 147, "S": 227}, "debye_temperature_of_the_mean_frequency_K": 415, "widest_gap_cm-1": 0, "zero_point_energy_meV_per_atom": 40.2, "vibrational_free_energy_meV_per_atom": {"50 K": 40, "100 K": 38, "200 K": 26, "298 K": 3, "600 K": -108, "1000 K": -315}, "vibrational_entropy_J_per_K_mol_atoms": {"50 K": 1.1, "100 K": 6.3, "200 K": 17.8, "298 K": 26.4, "600 K": 43.0, "1000 K": 55.5}, "isochoric_heat_capacity_J_per_K_mol_atoms": {"50 K": 3.4, "100 K": 12.2, "200 K": 20.3, "298 K": 22.6, "600 K": 24.3, "1000 K": 24.7}, "isochoric_specific_heat_at_298_K_J_per_g_K": 0.706, "mean_on_site_force_constant_N_per_m": {"Mg": 75, "Se": 115, "S": 104}, "rms_displacement_along_one_axis_at_298_K_Å": {"Mg": 0.096, "Se": 0.079, "S": 0.082}, "rms_displacement_along_one_axis_at_0_K_Å": {"Mg": 0.059, "Se": 0.041, "S": 0.051}, "rms_displacement_by_axis_at_298_K_Å": {"Mg": {"a": 0.096, "b": 0.096, "c": 0.097}, "Se": {"a": 0.079, "b": 0.079, "c": 0.08}, "S": {"a": 0.082, "b": 0.082, "c": 0.082}}}, "ground_state": {"method": "r²SCAN", "program": "dft", "energy_above_hull_meV_per_atom": 9, "magnetic_order": "none"}, "notes_on_the_results": {"notes": ["The zone's boundary is listed only where a wave doubles the cell. The softest mode there has 51% of its kinetic energy on Se, 25% on Mg and 24% on S, and moves the atoms mostly along b. Se moves furthest.", "The spectrum has no gap wider than 6 cm⁻¹."]}, "run_times": {"this_property": ["r²SCAN single point, 27 runs (12 atoms, 96 k-points): 17 to 46 s each on 4 vCPUs (AMD EPYC), summing to 13 min.", "r²SCAN single point, 72 runs (24 atoms, 48 k-points): 10 to 22 s each on 16 vCPUs, summing to 17 min.", "r²SCAN DFPT permittivity and Born charges with their ground state (12 atoms, 36 k-points, further k-points of its own for the field's response): 26 s on 16 vCPUs (AMD EPYC).", "phonopy, phonon spectrum and thermal properties from given force constants (12 atoms): 6 s on 4 vCPUs (AMD EPYC).", "phonopy, phonon density of states from given force constants (12 atoms): 4 s on 4 vCPUs (AMD EPYC).", "phonopy, phonon dispersion from given force constants (12 atoms): 2 s on 4 vCPUs (AMD EPYC).", "Together these used 5.5 vCPU-hours."]}}